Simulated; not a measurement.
{"formula": "La2NBr2F", "space_group": "Ibam", "property": "point defect", "of": {"defect": "Zr on La's site"}, "method": {"name": "HSE06 supercell at one k-point, with the atoms held where r²SCAN left them after a search in PBEsol, and corrected for its size", "program": "VASP 6.6.1, with our DFT code for the band gap and the permittivities, and pydefect 0.10.1 for the correction"}, "notes": ["Charges from +1 to −1 were calculated, in a supercell of 60 atoms whose images lie 12.0 Å apart. There, at one mean-value k-point, away from Γ, VASP relaxed twelve defect structures with PBEsol, and then, with r²SCAN, the best at each charge that the defect held. A relaxation stops, often at its first step in the second functional, once it is predicted to gain under 4 meV more in the first or 8 meV in the second, and that gain is counted. One that runs out of steps may have up to 50 meV left. The size correction (after Kumagai and Oba) uses a static permittivity of 12.2 to 18.1 by axis.", "Where Zr has a partly filled d or f shell, its levels are less sure, since its structures and spins come from semilocal functionals, and a hybrid too can misplace such a shell. Much of the conduction-band bottom lies on La, whose 4f levels r²SCAN misplaces, so the defect's levels are less sure than usual.", "Only the nearest neighbours are listed, so longer bonds may be left out.", "The remaining notes are on the crystal's structure and ground state.", "The gap of a halide in r²SCAN is typically 25 to 35% too narrow, by our tests."], "caution": "Some of these results are doubtful; see the notes after them.", "structure": {"cell": {"a": 6.016, "b": 14.862, "c": 5.983}, "sites": [["La", "8j", 0.2154, 0.0838, 0], ["N", "4a", 0, 0, 0.25], ["Br", "8j", 0.2323, 0.3193, 0], ["F", "4b", 0.5, 0, 0.25]], "relaxed_in": "r²SCAN", "starting_structure": "a calculated one, made by putting other elements into a structure from the Materials Project or the Crystallography Open Database and relaxing it with the learned potential PET-OMat"}, "values": {"host_band_gap_eV": 3.76, "stable_charges": [1, 0], "further_charges_may_be_stable": true, "transition_levels": [{"charges": "+1/0", "above_valence_band_eV": 3.22, "below_conduction_band_eV": 0.55}]}, "ground_state": {"method": "r²SCAN", "program": "our DFT code", "energy_above_hull_meV_per_atom": 0, "magnetic_order": "none"}, "notes_on_the_results": {"notes": ["VASP then ran HSE06 on three of the defect's structures and on the perfect cell, with the atoms held. Those are the states that were stable in r²SCAN or might become so, with any other spin that lay lowest in PBEsol but that neither of the two could hold, and the hybrid hasn't tested any other charge. The valence-band top is the perfect cell's highest level, moved by r²SCAN's step from its k-point to the true top, and the gap of 3.8 eV is HSE06's by our DFT code.", "As the Fermi level rises through the gap, the defect's charge goes from +1 to 0. (+1/0) lies 3.22 eV above the valence-band top and 0.55 eV below the conduction-band bottom. No negative state was found to be stable in the gap (but no starting structure put a second electron into the first one's distortion).", "Counting from the valence-band top, the study from r²SCAN's energies, in the same gap, has (+1/0) at 3.01 eV. That study's energy at a charge of 0 isn't plain r²SCAN's, whose self-interaction tends to spread a carrier. The trapped electron's energy is taken from its orbital, as calculated in the same structure without that carrier.", "At a charge of +1, it has 2 N at 1.96 Å, 2 F at 2.38 Å and 3 Br at 2.92 to 3.48 Å, where La had 2 N at 2.34 Å, 2 F at 2.59 Å and 3 Br at 3.24 to 3.34 Å, and lies 0.5 Å off the site. At a charge of 0, with one unpaired electron and 83% of the atoms' spin on one Zr, it has 2 N at 2.03 Å and 2 F at 2.34 Å, where La had 2 N at 2.34 Å, 2 F at 2.59 Å and 3 Br at 3.24 to 3.34 Å (of which 3 Br are now 3.54 to 3.59 Å away), and lies 0.5 Å off the site.", "With self-interaction taken out, the study in r²SCAN traps an electron 0.76 eV from the conduction-band bottom, at a charge of 0. Methods can differ by half an eV or more on such a carrier, even on one structure.", "HSE06 often makes so wide a gap too narrow, by a few tenths of an eV or, in the widest, by over 2 eV, so levels may lie further from one edge or both than is given, and one just inside the true gap may be missed."], "on_the_method": {"known_error": "Twenty donors' levels were 0.13 eV from measured ones on average, but the eight deeper than 0.1 eV were 0.3 off and the worst 1.2."}}, "run_times": {"this_property": ["Our DFT code, r²SCAN single point (12 atoms, 32 k-points): 9 s on 4 vCPUs (Intel Xeon).", "Our DFT code, HSE06 single point with band energies (12 atoms, 32 k-points, bands at 1 k-point): 82 s on 16 vCPUs (Intel Xeon).", "Our DFT code, r²SCAN single point with band energies (12 atoms, 64 k-points, bands at 4 k-points): 17 s on 4 vCPUs (Intel Xeon).", "Our DFT code, r²SCAN DFPT Γ-point phonons, permittivity and Born charges with their ground state (12 atoms, 32 k-points, further k-points of its own for the field's response): 37 s on 16 vCPUs (Intel Xeon).", "pydefect, finite-size charge corrections, 19 runs: 1 to 3 s each on 4 vCPUs, summing to 37 s.", "Its runs, timed or not, include those on the perfect crystal, and the semilocal search for the defect's structures."]}}